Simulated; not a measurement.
{"formula": "LaBS3", "space_group": "Pna2_1", "property": "electric field gradients and quadrupole couplings", "method": {"name": "r²SCAN", "program": "dft", "known_error": "In our tests on 74 crystals, 83 quadrupole couplings of various elements lay typically 10% from the measured ones, and within 25% four times in five, though small ones can be far off."}, "notes": ["The gradients are for atoms at rest. Vzz is the tensor's principal value of largest size. A coupling is the size of eQVzz/h, for the isotope's tabulated quadrupole moment Q (Stone, IAEA, INDC(NDS)-0833, 2021). A site's number counts its element's sites in the structure's order.", "The remaining notes are on the crystal's structure and ground state.", "The gap in r²SCAN is typically 20 to 30% too narrow, by our tests."], "caution": "Some of these results are doubtful; see the notes after them.", "structure": {"cell": {"a": 7.805, "b": 6.04, "c": 9.033}, "sites": [["La", "4a", 0.1138, 0.0738, 0], ["B", "4a", 0.1479, 0.5939, 0.1719], ["S", "4a", 0.0052, 0.5896, 0.0149], ["S", "4a", 0.1719, 0.8347, 0.2917], ["S", "4a", 0.2034, 0.8659, 0.7037]], "relaxed_in": "r²SCAN", "starting_structure": "a guess, made by putting other elements into another crystal's structure, and relaxing or resizing it with learned potentials"}, "values": {"sites": {"La": {"Vzz_1e21_V_per_m2": 7.49, "asymmetry": 0.62, "isotope": "139La", "quadrupole_coupling_size_MHz": 37.3, "highest_NQR_line_MHz": 7.67}, "B": {"Vzz_1e21_V_per_m2": 2.48, "asymmetry": 0.1, "Vzz_axis": "at 86° to its shortest bond (to S)", "isotope": "11B", "quadrupole_coupling_size_MHz": 2.44, "highest_NQR_line_MHz": 1.22}, "S1": {"Vzz_1e21_V_per_m2": -7.72, "asymmetry": 0.89, "isotope": "33S", "quadrupole_coupling_size_MHz": 13.0, "highest_NQR_line_MHz": 7.29}, "S2": {"Vzz_1e21_V_per_m2": 7.42, "asymmetry": 0.78, "isotope": "33S", "quadrupole_coupling_size_MHz": 12.5, "highest_NQR_line_MHz": 6.82}, "S3": {"Vzz_1e21_V_per_m2": 6.79, "asymmetry": 0.53, "isotope": "33S", "quadrupole_coupling_size_MHz": 11.4, "highest_NQR_line_MHz": 5.95}}}, "ground_state": {"method": "r²SCAN", "program": "dft", "energy_above_hull_meV_per_atom": 0, "magnetic_order": "none"}, "notes_on_the_results": {"notes": ["Among the atoms of B, Vzz lies along 4 different directions.", "By Löwdin's projections, B's p orbital along the axis of Vzz holds 0.61 electrons, and the two across it 0.84 each on average. These counts move charge from anions to cations, so they compare only between sites with like neighbours, and to about 0.03 electron. In our tests such counts followed large changes of a gradient, but not always those of about 10%.", "Where the asymmetry is near 1, Vzz's sign and axis say little."]}, "run_times": {"this_property": ["r²SCAN single point with electric field gradients (20 atoms, 96 k-points): 25 s on 4 vCPUs (AMD EPYC).", "r²SCAN single point (20 atoms, 96 k-points): 40 s on 4 vCPUs (AMD EPYC).", "Together these used 4.3 vCPU-minutes."]}}